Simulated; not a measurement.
{"formula": "Ca13Mg2", "space_group": "P-1", "property": "relaxed structure and formation energy", "method": {"name": "r²SCAN", "program": "dft", "known_error": "On alloys and other crystals with few anions or none in our tests, it missed measured formation enthalpies by 0.05 eV per atom and volumes by 1.5% on average. Its competing phases and elements may have used any of our builds. Put on one zero, their energies agreed within 0.13 meV per atom in nine of ten, but about one magnetic run in fifty ended in another state."}, "notes": ["A learned potential took the relaxation's first steps, and DFT finished it. No distortion of lower symmetry was looked for, except any that an order of spins or orbitals brings, so the crystal may be unstable against one.", "The hull is built from a list of measured and predicted phases of these elements, in the same method. Most of those were relaxed by a learned potential and then loosely by DFT, which in a few left the potential's cell as it was.", "The states at the Fermi level are averaged over about 0.1 eV.", "A label such as Ca1 counts that element's sites, in the structure's order.", "The formation energy is relative to fcc Ca and hcp Mg.", "Our list of phases has no other structure of this formula, so none was compared."], "values": {"formation_energy_eV_per_atom": 0.005, "energy_above_hull_meV_per_atom": 31, "cohesive_energy_eV_per_atom": 2.03, "band_gap_eV": 0.0, "states_at_fermi_level_per_eV_per_atom": 1.13, "unenhanced_sommerfeld_coefficient_mJ_per_K2_per_mol_of_atoms": 2.66, "density_g_per_cm3": 1.57, "volume_Å3_per_atom": 40.1, "magnetic_order": "none", "dimensions_of_bonding": 3, "is_polar": false, "nearest_neighbours_Å": {"Ca–Mg": 3.44, "Ca–Ca": 3.57}, "neighbours": {"Ca1 and Ca4": "12 Ca at 3.75 to 4.14 Å [cuboctahedron]", "Ca2": "2 Mg at 3.51 and 3.53 Å and 10 Ca at 3.71 to 4.04 Å", "Ca3": "2 Mg at 3.59 and 3.67 Å and 11 Ca at 3.74 to 4.28 Å", "Ca5": "2 Mg at 3.49 and 3.53 Å and 10 Ca at 3.68 to 4.28 Å", "Ca6": "2 Mg at 3.44 and 4.01 Å and 9 Ca at 3.57 to 3.99 Å", "Ca7": "1 Mg at 3.58 Å and 11 Ca at 3.76 to 4.09 Å", "Mg": "9 Ca at 3.44 to 4.01 Å"}, "lowest_mixture_of_other_formulas": [{"formula": "Ca", "share_of_atoms": 0.8}, {"formula": "CaMg2", "space_group": "P6_3/mmc", "share_of_atoms": 0.2, "formation_energy_eV_per_atom": -0.131, "structure_is_from": "the Materials Project"}], "energy_above_that_mixture_meV_per_atom": 31}, "structure": {"cell": {"a": 6.865, "b": 9.03, "c": 10.614, "alpha": 70.14, "beta": 77.06, "gamma": 81.83}, "sites": [["Ca", "1a", 0, 0, 0], ["Ca", "2i", 0.0406, 0.4151, 0.7077], ["Ca", "2i", 0.2105, 0.1805, 0.2299], ["Ca", "2i", 0.2593, 0.5988, 0.9378], ["Ca", "2i", 0.2872, 1.0056, 0.6456], ["Ca", "2i", 0.4342, 0.3921, 0.4045], ["Ca", "2i", 0.478, 0.7991, 0.1498], ["Mg", "2i", 0.1456, 0.7883, 0.4642]], "relaxed_in": "r²SCAN", "before_relaxation": {"source": "a calculated one from the Alexandria database", "space_group": "P-1", "cell": {"a": 7.132, "b": 9.346, "c": 9.738, "alpha": 67.64, "beta": 81.19, "gamma": 80.89}, "sites": [["Ca", "1a", 0, 0, 0], ["Ca", "2i", 0.0497, 0.413, 0.7097], ["Ca", "2i", 0.2023, 0.1766, 0.2292], ["Ca", "2i", 0.2578, 0.5915, 0.942], ["Ca", "2i", 0.29, 0.9948, 0.6498], ["Ca", "2i", 0.4329, 0.3853, 0.4068], ["Ca", "2i", 0.471, 0.7992, 0.1498], ["Mg", "2i", 0.1335, 0.7858, 0.4641]]}}, "notes_on_the_results": {"notes": ["No lower state came from starting with parallel or opposed spins."]}, "run_times": {"relaxation_and_ground_state": ["The learned potential PET-MAD, first guess at the structure, which DFT may not use (15 atoms): 12 s on 4 vCPUs (AMD EPYC).", "r²SCAN single point, 12 runs (15 atoms): from 7 s (60 k-points, light settings) to 2.2 min (60 k-points, spin-polarised, light settings) on 16 vCPUs (AMD EPYC), summing to 7.2 min.", "r²SCAN relaxation, 2 runs (15 atoms, 9 steps): 46 s (72 k-points) and 81 s (175 k-points) on 16 vCPUs (AMD EPYC).", "r²SCAN single point with band energies (15 atoms, 90 k-points, bands at 259 k-points): 37 s on 16 vCPUs (AMD EPYC).", "Together these used 2.7 vCPU-hours."]}}